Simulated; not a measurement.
{"formula": "LaCu2Ge2", "space_group": "P4/nmm", "property": "electric field gradients and quadrupole couplings", "method": {"name": "r²SCAN", "program": "dft", "known_error": "In our tests on 74 crystals, 83 quadrupole couplings of various elements lay typically 10% from the measured ones, and within 25% four times in five, though small ones can be far off."}, "notes": ["The gradients are for atoms at rest. Vzz is the tensor's principal value of largest size. A coupling is the size of eQVzz/h, for the isotope's tabulated quadrupole moment Q (Stone, IAEA, INDC(NDS)-0833, 2021). A site's number counts its element's sites in the structure's order."], "caution": "Some of these results are doubtful; see the notes after them.", "structure": {"origin_choice": 2, "cell": {"a": 4.265, "c": 9.954}, "sites": [["La", "2c", 0.25, 0.25, 0.2469], ["Cu", "2a", 0.75, 0.25, 0], ["Cu", "2c", 0.25, 0.25, 0.6267], ["Ge", "2b", 0.75, 0.25, 0.5], ["Ge", "2c", 0.25, 0.25, 0.8721]], "relaxed_in": "r²SCAN", "starting_structure": "a calculated one from the Alexandria database"}, "values": {"sites": {"La": {"Vzz_1e21_V_per_m2": 4.14, "asymmetry": 0.0, "isotope": "139La", "quadrupole_coupling_size_MHz": 20.6, "highest_NQR_line_MHz": 4.42}, "Cu1": {"Vzz_1e21_V_per_m2": -0.78, "asymmetry": 0.0, "Vzz_axis": "along c", "isotope": "63Cu", "quadrupole_coupling_size_MHz": 4.14, "highest_NQR_line_MHz": 2.07}, "Cu2": {"Vzz_1e21_V_per_m2": -0.29, "asymmetry": 0.0, "Vzz_axis": "along c (towards a neighbouring Ge)", "isotope": "63Cu", "quadrupole_coupling_size_MHz": 1.55, "highest_NQR_line_MHz": 0.777}, "Ge1": {"Vzz_1e21_V_per_m2": -12.8, "asymmetry": 0.0, "isotope": "73Ge", "quadrupole_coupling_size_MHz": 60.6, "highest_NQR_line_MHz": 10.1}, "Ge2": {"Vzz_1e21_V_per_m2": 2.21, "asymmetry": 0.0, "isotope": "73Ge", "quadrupole_coupling_size_MHz": 10.5, "highest_NQR_line_MHz": 1.74}}}, "ground_state": {"method": "r²SCAN", "program": "dft", "energy_above_hull_meV_per_atom": 35, "magnetic_order": "none"}, "notes_on_the_results": {"notes": ["At Cu2, a coarser mesh of k-points changes the gradient by 12%.", "By Löwdin's projections, Cu1's d orbitals hold 9.69 electrons, and dxy + dx²−y² − (dxz + dyz)/2 − dz² is +0.01, with z along the axis of Vzz; Cu2's d orbitals hold 9.67 electrons, and dxy + dx²−y² − (dxz + dyz)/2 − dz² is 0.00, with z along the axis of Vzz. These counts move charge from anions to cations, so they compare only between sites with like neighbours, and to about 0.03 electron. A positive imbalance makes Vzz more positive, but uneven p orbitals, which aren't counted, often outweigh it.", "At La, Ge1 and Ge2, a coarser mesh of k-points may change the gradient by up to a quarter, or by 0.04 × 10²¹ V/m² where it is small.", "The remaining notes are on the crystal's structure and ground state.", "The crystal lies 35 meV per atom above another structure of this formula, one from the Materials Project in space group I4/mmm."]}, "run_times": {"this_property": ["r²SCAN single point with electric field gradients (10 atoms, 2,250 k-points): 25 s on 16 vCPUs (AMD EPYC).", "r²SCAN single point with electric field gradients (10 atoms, 1,024 k-points): 41 s on 4 vCPUs (AMD EPYC).", "r²SCAN single point (10 atoms, 486 k-points): 34 s on 4 vCPUs (AMD EPYC).", "Together these used 12 vCPU-minutes."]}}